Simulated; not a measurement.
{"formula": "LaTiOsO6", "space_group": "P312", "property": "magnetic ground state among collinear orders", "method": {"name": "r²SCAN", "program": "dft", "known_error": "On insulators without a U in our tests, it told rightly whether a magnet has a net moment or is an antiferromagnet in 124 of 135, missed measured ordered moments by 0.4 μB on average, and gave an order to 9 of 22 that really have none. Its competing phases and elements may have used any of our builds. Put on one zero, their energies agreed within 0.13 meV per atom in nine of ten, but about one magnetic run in fifty ended in another state."}, "notes": ["The moments are spins alone, and a site's is that within a sphere whose radius is about 0.4 of its atom's shortest bond. That holds only a third to three quarters of a 4d or 5d ion's spin.", "The values with spin–orbit coupling rest on a further run, with no atom moved and the spins started along c. All the others leave it out.", "With spin–orbit coupling a gap in r²SCAN is usually too narrow, so it needn't be nearer the real one than the gap without.", "The magnetic orders were compared without spin–orbit coupling, which is strong on Os, and can change which is lowest."], "caution": "Some of these results are doubtful; see the notes after them.", "structure": {"cell": {"a": 5.171, "c": 5.201}, "sites": [["La", "1a", 0, 0, 0], ["Ti", "1d", "1/3", "2/3", 0.5], ["Os", "1f", "2/3", "1/3", 0.5], ["O", "6l", 0.3708, 0.0005, 0.2918]], "relaxed_in": "r²SCAN", "starting_structure": "a calculated one, made by putting other elements into a structure from the Materials Project or the Crystallography Open Database and relaxing it with the learned potential PET-OMat"}, "values": {"magnetic_order": "antiferromagnetic", "kind_of_order_is_decided_in_this_method": true, "net_moment_μB_per_formula_unit": 0.0, "site_moments_μB": {"Ti": [0.04, -0.04], "Os": [1.38, -1.38], "O": [0.11, -0.11]}, "with_spin_orbit": {"sizes_of_spin_moments_μB": {"Os": 1.34}}, "without_it_on_the_same_k_points": {"sizes_of_spin_moments_μB": {"Os": 1.38}}, "list_of_orders": [{"order": "the ground state's order (spins opposed in none of the Os–Os pairs at 5.17 Å and all at 5.20 Å)", "energy_meV_per_magnetic_atom": -7.3}, {"order": "spins opposed in 2/3 of the Os–Os pairs at 5.17 Å and none at 5.20 Å", "energy_meV_per_magnetic_atom": -3.7}, {"order": "spins opposed in 2/3 of the Os–Os pairs at 5.17 Å and all at 5.20 Å", "energy_meV_per_magnetic_atom": -3.6}, {"order": "spins opposed in 2/3 of the Os–Os pairs at 5.17 Å and half at 5.20 Å", "energy_meV_per_magnetic_atom": -1.9}, {"order": "parallel spins", "energy_meV_per_magnetic_atom": 0}]}, "ground_state": {"method": "r²SCAN", "program": "dft", "energy_above_hull_meV_per_atom": 14}, "notes_on_the_results": {"notes": ["By their coarse meshes of k-points, the list's energies can be several meV off.", "The crystal lies 14 meV per atom above another structure of this formula, one from our own calculations in space group P-1.", "Spins are parallel out to 5.17 Å, and opposed in all of the Os–Os pairs at 5.20 Å and in all at 7.33 Å. The spins form alternating (001) layers, 5.2 Å apart.", "This is the lowest state found from six collinear starts. The list's distances and energies, per Os, are from rougher runs with fewer k-points, on the structure relaxed from parallel spins. With the full k-points, and relaxed only where that promised a gain, this state lies 7.2 meV per Os below parallel spins. Relaxing this order promised next to no gain, so its structure is the one to which the parallel start relaxed. The list leaves out the state without moments, which lies at +1106.", "Without a U, the gap in r²SCAN of a compound with moments on an open d shell can be several times too narrow."]}}